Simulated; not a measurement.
{"formula": "MnCo5Al4", "space_group": "P4/mmm", "property": "magnetic moments under pressure", "method": {"name": "r²SCAN, from cells of slightly less and more volume with the shape and atoms relaxed, at 0 K", "program": "dft", "known_error": "In our tests of r²SCAN on three strongly magnetic metals, the net moment's fall with pressure was within 12% of the measured one in two of them, but three times too small in YFe₂, and in 29 crystals whose d ln m/d ln V was 1 or more, another meta-GGA found no magnetic order in half, and typically differed by a factor of two in the rest."}, "notes": ["The remaining notes are on the crystal's structure and ground state.", "r²SCAN puts the magnetic metals Cr, Fe and Co too low in energy beside many of their compounds, so one that has been made can seem unstable, most of all where that element is among its competing phases.", "r²SCAN can give a metal moments that are too large, or that the real one lacks, and can choose the wrong order."], "caution": "The crystal's structure or ground state is in some doubt; see the notes after the results.", "structure": {"cell": {"a": 2.844, "c": 14.126}, "sites": [["Mn", "1a", 0, 0, 0], ["Co", "1d", 0.5, 0.5, 0.5], ["Co", "2h", 0.5, 0.5, 0.1012], ["Co", "2h", 0.5, 0.5, 0.3014], ["Al", "2g", 0, 0, 0.1986], ["Al", "2g", 0, 0, 0.4001]], "relaxed_in": "r²SCAN", "starting_structure": "a calculated one from the Alexandria database"}, "values": {"log_moment_slope_with_log_volume": 1.82, "hydrostatic_bulk_modulus_GPa": 183}, "ground_state": {"method": "r²SCAN", "program": "dft", "energy_above_hull_meV_per_atom": 16, "magnetic_order": "ferrimagnetic", "kind_of_order_is_decided_in_this_method": false}, "notes_on_the_results": {"notes": ["With 2% less and more volume (steps of 0.02 in ln V), and the shape and atoms relaxed, in the same magnetic order, the pressure changes by +3.83 and −3.47 GPa, which is a bulk modulus of 183 GPa. Each 1% of volume changes a by 0.36% and c by 0.28%.", "The integral of the spin density's size, which is 0.71 μB per atom, changes by −3.44% when squeezed and by +3.82% when stretched, so d ln m/d ln V is 1.82. The net moment changes by −0.039 and +0.029 μB per formula unit.", "The remaining notes are on the crystal's structure and ground state.", "The magnetic order is undecided, since the lowest states are too close to rank with confidence."]}, "run_times": {"this_property": ["r²SCAN relaxation in a fixed cell, 5 runs (10 atoms, 864 k-points, spin-polarised): from 21 s (3 steps) to 24 s (2 steps) on 16 vCPUs (AMD EPYC), summing to 1.9 min."]}}